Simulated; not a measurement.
{"series": "AlCl3* → AlCl2* + Cl* on Al₃Ti(110)", "what_changes": "the layer that covers the face", "about": "These values are gathered from the members' own records, and the series may have further members that aren't given here. A pair of members is compared in the methods that have both. The methods disagree on it if two put it in opposite orders, each by more than any stated margin, and it's otherwise too close to tell if one is within that margin. Signs are counted likewise. A percentage is null where the mean size is within the margin. Agreement between methods doesn't show that they're right.", "quantities": [{"quantity": "the top above the free molecule, in eV", "methods_and_checks": ["Plane-wave PAW DFT. rev-vdW-DF2 made the structures and vibrations, from starts that learned potentials proposed, and r²SCAN+rVV10, optB88-vdW and RPBE are single points on those structures. optB88-vdW is close kin to rev-vdW-DF2, so their agreement shows little. RPBE has no dispersion, so it binds large fragments too weakly, to the slab and to each other. A star marks what is adsorbed. Energies are electronic, with no zero-point energy unless they say so. PET-MAD ran with D3 dispersion. A covered cell keeps its whole layer, and no barrier to getting through that is counted. Against 15 barriers of small molecules on Ru, Rh, Ir and NiAl, derived from measurements (three are those of functionals that match molecular beams, one of them RPBE), the mean absolute error was 0.41 eV (46% of the mean size) in rev-vdW-DF2, 0.50 (55%) in r²SCAN+rVV10, 0.35 (39%) in optB88-vdW and 0.16 (18%) in RPBE. On average rev-vdW-DF2 put the 7 from the gas 0.56 eV (77%) too low, the 5 splittings on the surface 0.29 eV (31%) too low and the 3 recombinations 0.28 eV (22%) too high. In rev-vdW-DF2, 29 differences between them of over 0.2 eV (0.87 on average) were 58% off, and 86% had the right sign. So rev-vdW-DF2 missed our pass mark (0.2 eV and 25%, with differences under 50% off and 85% right in sign). RPBE met it. Trends between faces are barely tested. No measured case had a halogen, a precursor or a large ligand, or was on Mo or a silicide. That check is of clean faces. Among spectators only two values were checked, water's binding among O on Ru and CO's barrier to burning among O on Rh (with 0.44 of a layer, against the measured 0.5), and the mean absolute error was 0.18 eV (20% of the mean size) in rev-vdW-DF2, 0.33 (37%) in r²SCAN+rVV10, 0.18 (21%) in optB88-vdW and 0.27 (30%) in RPBE. These are too few for a pass."], "members": [{"member": "none", "rev-vdW-DF2": -1.82, "r²SCAN+rVV10": -1.86, "optB88-vdW": -1.79, "RPBE": -0.97}, {"member": "CH3CH(CH3)O*, 5 in the cell, or 3.6 a nm²", "note": "In DFT a rough band between a minimum of the reactants and one of the products showed no saddle above both, so the top is the highest minimum on it. Its own record lists doubts. ", "rev-vdW-DF2": -1.79, "r²SCAN+rVV10": -1.94, "optB88-vdW": -1.85, "RPBE": 0.08}, {"member": "N(CH3)2*, 5 in the cell, or 3.6 a nm²", "note": "Its own record lists doubts.", "r²SCAN+rVV10": -0.47, "optB88-vdW": -0.49, "RPBE": 1.25}, {"member": "I*, 9 in the cell, or 6.4 a nm²", "note": "The saddle's mode hardly changes the reacting Al–Cl distance, so it's mainly another motion, such as a turn, a slide or an approach to the slab. Its own record lists doubts. ", "rev-vdW-DF2": 0.6, "r²SCAN+rVV10": 0.64, "optB88-vdW": 0.71, "RPBE": 2.42}, {"member": "Br*, 12 in the cell, or 8.6 a nm²", "note": "On the lowest proposed path DFT couldn't converge this step's saddle, so the barrier is only an estimate, which may be too high or too low. Its own record lists doubts. ", "rev-vdW-DF2": 0.36, "r²SCAN+rVV10": 0.47, "optB88-vdW": 0.2, "RPBE": 1.42}, {"member": "CH3*, 12 in the cell, or 8.6 a nm²", "note": "On the lowest proposed path DFT couldn't converge this step's saddle, so the barrier is only an estimate, which may be too high or too low. Its own record lists doubts. ", "r²SCAN+rVV10": 1.1, "optB88-vdW": 1.52, "RPBE": 3.5}, {"member": "Cl*, 14 in the cell, or 10.0 a nm²", "note": "On the lowest proposed path DFT couldn't converge this step's saddle, so the barrier is only an estimate, which may be too high or too low. Its own record lists doubts. ", "r²SCAN+rVV10": 2.64, "optB88-vdW": 2.27, "RPBE": 4.34}, {"member": "F*, 21 in the cell, or 15.0 a nm²", "note": "Its own record lists doubts.", "rev-vdW-DF2": -0.48, "r²SCAN+rVV10": -0.47, "optB88-vdW": -0.74, "RPBE": 0.12}, {"member": "Al*, 24 in the cell, or 17.1 a nm²", "note": "Its own record lists doubts.", "rev-vdW-DF2": -1.11, "r²SCAN+rVV10": -1.1, "optB88-vdW": -1.13, "RPBE": -0.37}, {"member": "Ti*, 25 in the cell, or 17.9 a nm²", "note": "Its own record lists doubts.", "rev-vdW-DF2": -3.3, "r²SCAN+rVV10": -3.51, "optB88-vdW": -3.36, "RPBE": -2.47}]}]}